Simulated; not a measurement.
{"material": "amorphous Sn₅₃Si₂₇Ga₂₀ oxide", "nominal_atomic_percent": {"Ga": 6.9, "O": 65.52, "Si": 9.31, "Sn": 18.28}, "how_its_cells_were_made": "The learned potential PET-MAD-S 1.6 cooled 6 melts of about 100 atoms (starting temperature 3600 to 4100 K) at 79 to 90 K/ps, with its pressure corrected to DFT's, to 45% of their starting temperature, and then to 300 K in a few ps. VASP, in r²SCAN+rVV10 without spin, then relaxed each glass's atoms and volume at 0 K. Springs kept the hot anions from pairing. So fast a quench leaves more disorder than a real glass has, and the composition may really crystallise or unmix.", "cells": 6, "density": {"method": "The volume that VASP's r²SCAN+rVV10 gave after the learned potential's quench.", "known_error": "It was 4% from the measured density (root mean square) in 45 oxide glasses and dense films.", "g_per_cm3": 5.12}, "thermal_conductivity": {"method": "Calculated by the harmonic theory of Allen and Feldman, in r²SCAN+rVV10 without spin, by our plane-wave PAW DFT code. That relaxed each cell's atoms again at its volume, to 0.003 eV/Å, and found its force constants by perturbation theory, at 500 eV and Γ. They were interpolated to 4×4×4 wavevectors, with the long-ranged forces of the Born charges. A mode's diffusivity sums its couplings to the others by the heat flux, and we gave that sum's delta function a Gaussian's standard deviation of 1.2 to 1.3 meV, which is four spacings of the lower half of the modes. The modes have Bose–Einstein statistics, and the structure is frozen at every temperature. Anharmonicity, the long free paths of sound waves, any electrons' heat and a film's interfaces are left out.", "known_error": "It usually reads low, and it failed its check on films. For about 55 bulk oxide glasses at room temperature, it gave a median 0.8 of the measured value, and 0.65 to 1.1 for eight in ten. About a quarter of those were measured as diffusivities, which we multiplied by our own heat capacities. For 19 oxide and nitride films the median was 0.8 too, but that range was 0.5 to 1.6, and it predicted the changes between one laboratory's films no better than assuming none. In–Zn and In–Ga–Zn oxides read 0.45 to 0.75, and no oxide of Hf or Zr could be checked. Other temperatures are nearly unchecked, and the cold values can be much lower still, as Si₃N₄'s was at 100 K.", "numerical_tests": "In tests on three to fourteen oxide cells each, other k-points, a higher cutoff or HSE06 moved the value at 300 K by under 2%. Twice the atoms moved Al₂O₃'s by 2%, and SiO₂'s by −1 ± 8%. VASP's force constants, with our own sum, agreed within 3% in two cells.", "cautions": ["Some of these results are doubtful; see the notes after them."], "at_300_k_w_per_m_k": 0.678, "its_standard_error_over_the_cells": 0.03, "by_cell_at_300_k_w_per_m_k": {"1": 0.712, "2": 0.643, "3": 0.769, "4": 0.605, "5": 0.622, "6": 0.72}, "thermal_diffusivity_at_300_k_mm2_per_s": 0.298, "by_temperature_w_per_m_k": {"100 K": 0.377, "150 K": 0.499, "200 K": 0.581, "250 K": 0.638, "300 K": 0.678, "400 K": 0.73, "500 K": 0.759, "600 K": 0.777}, "notes_on_the_results": {"cautions": ["In cell 1, some interpolated modes away from Γ are imaginary, and are left out."]}}, "minimum_thermal_conductivity": {"method": "Cahill and Pohl's formula, for comparison, with the speeds of sound from Voigt's averages of VASP's r²SCAN+rVV10 elastic constants. For those a learned potential proposed how the ions follow a strain.", "known_error": "For about 75 oxides and nitrides, the value at 300 K was a median 1.0 times the measured one, and 0.7 to 1.6 for eight in ten. Such cells' Young's moduli average about a fifth under the measured ones, so the speeds are probably a tenth low.", "longitudinal_and_transverse_speeds_km_per_s": [5.16, 2.79], "at_300_k_w_per_m_k": 0.97, "at_high_temperature_w_per_m_k": 1.1}, "thermodynamics": {"method": "Our harmonic sums over the same r²SCAN+rVV10 modes of our DFT code, at constant volume.", "known_error": "They weren't checked against measurements. They leave out anharmonicity, expansion, the glass transition and the configurational entropy.", "heat_capacity_j_per_g_k": {"100 K": 0.178, "150 K": 0.269, "200 K": 0.342, "250 K": 0.399, "300 K": 0.443, "400 K": 0.503, "500 K": 0.54, "600 K": 0.564}, "vibrational_entropy_at_300_k_j_per_k_and_mole_of_atoms": 18.0, "zero_point_energy_mev_per_atom": 79.0}, "vibrations": {"method": "Our sums over the same harmonic r²SCAN+rVV10 modes and Allen–Feldman diffusivities of our DFT code, with the cells pooled. A participation ratio is 1 where all atoms share a mode's energy equally.", "known_error": "They weren't checked against measurements. In four cells of various glasses, VASP's wavenumbers agreed within about 5 cm⁻¹ (root mean square). So small a cell describes the lowest band poorly, and overstates a localised mode's participation ratio.", "columns": ["per cent of the modes", "their mean diffusivity in mm²/s", "per cent of the conductivity at 300 K", "their mean participation ratio at Γ", "per cent of the infrared intensity at Γ, by the Born charges of every cell"], "by_wavenumber_per_cm": {"0 to 100": [7.4, 0.63, 22.1, 0.27, 0.8], "100 to 200": [17.7, 0.397, 32.1, 0.34, 4.2], "200 to 300": [16.1, 0.296, 20.2, 0.38, 9.4], "300 to 400": [11.6, 0.192, 8.5, 0.32, 10.4], "400 to 500": [11.6, 0.182, 6.9, 0.27, 13.9], "500 to 600": [10.8, 0.185, 5.5, 0.24, 14.0], "600 to 700": [7.7, 0.158, 2.8, 0.17, 10.1], "700 to 800": [5.9, 0.088, 0.9, 0.09, 8.3], "800 to 900": [3.7, 0.087, 0.4, 0.07, 7.8], "900 to 1000": [3.7, 0.074, 0.3, 0.07, 8.2], "1000 to 1100": [2.6, 0.105, 0.2, 0.06, 8.4], "1100 to 1200": [1.2, 0.079, 0.1, 0.04, 4.3]}}, "dielectric_response": {"method": "Perturbation theory in r²SCAN+rVV10 by our DFT code, on a shifted 2×2×2 mesh, with the ions' part from the harmonic modes at Γ. One soft mode can dominate that part in a cell, so these are medians over every cell.", "known_error": "These weren't themselves checked against measurements. In 356 oxide cells both constants were a median 2% above those of a method in VASP, whose static constant erred by about 25% against measured oxides. That one was 1.6 to 1.8 times too high for five of nine films with much La or Zr, and only 0.4 to 0.6 of the four highest measured constants, those of Nb₂O₅, SrTa₂O₆, LaLuO₃ and a bismuth borate.", "electronic_dielectric_constant": 3.5, "static_dielectric_constant": 10.9, "mean_born_charges_e": {"Ga": 3.03, "O": -1.9, "Si": 3.36, "Sn": 3.95}}, "run_times": ["r²SCAN+rVV10 relaxation, perturbation theory with a field and Allen–Feldman sums in our DFT code, 6 runs (96 to 101 atoms): 438 to 653 s each on 16 vCPUs (AMD EPYC)."]}